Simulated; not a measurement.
{"formula": "Sr2Mg3ZnGe4", "space_group": "P-4m2", "property": "orbital make-up of the electronic states", "method": {"name": "r²SCAN, with Löwdin's projections of the states", "program": "our DFT code", "known_error": "In our tests on 61 crystals, our DFT code and VASP agreed within 0.05 eV on a centre and 1 point on a share nine times in ten, but another choice of orbitals often changes a share by 10 to 60% of itself, and typically moves a centre by 0.1 eV, or by 0.3 for an early metal's d and 0.7 for a metal's p."}, "notes": ["Our DFT code projects the states on free atoms' orbitals, made orthogonal by Löwdin's method, and our own script averages over energy, so counts and shares are approximate.", "A shell's centre is the mean energy of the middle 80% of its filled states, over all its element's atoms, and its marks are the means around their 10% and 90% points. Its count includes its share of the bonds, so a formally empty shell has one too.", "In our tests against measurement (in arXiv:1505.05245 and arXiv:2007.11150), r²SCAN put the d states of Zn and Cd 1.6 to 3.2 eV too high.", "Energies are from the Fermi level, and states are counted down to −17 eV. A shell may have gaps between its marks, so its centre is a mean and needn't be a level. Weight in a distant band can pull a mark far out, and the centre too.", "Densities of states are of both spins, and are converged to about 5%, except beside narrow peaks and in dips. Those at the Fermi level are averaged over about 0.1 eV, so beside a steep edge they take in its tail.", "The rest of the states lies in shells that aren't named, such as most elements' outer s, or in no orbital, as between the atoms. Most metals' empty p shells aren't projected on, so their neighbours' counts and shares take in part of that weight.", "The empty d shell of Sr is projected on for the shares, and not for the counts.", "The d shell of Sr is wide enough to take in part of the neighbours' states, so its weight at the Fermi level can be too high."], "structure": {"cell": {"a": 4.482, "c": 11.214}, "sites": [["Sr", "2g", 0, 0.5, 0.2474], ["Mg", "1a", 0, 0, 0], ["Mg", "2g", 0, 0.5, 0.6337], ["Zn", "1b", 0.5, 0.5, 0], ["Ge", "1c", 0.5, 0.5, 0.5], ["Ge", "1d", 0, 0, 0.5], ["Ge", "2g", 0, 0.5, 0.8668]], "relaxed_in": "r²SCAN", "starting_structure": "a calculated one from the Alexandria database"}, "values": {"filled_shells": {"Zn 3d": {"electrons_per_atom": 10.0, "centre_eV": -7.29, "lower_mark_eV": -7.5, "upper_mark_eV": -7.1}, "Ge 4s": {"electrons_per_atom": 1.7, "centre_eV": -8.3, "lower_mark_eV": -9.9, "upper_mark_eV": -4.1}, "Ge 4p": {"electrons_per_atom": 4.0, "centre_eV": -2.25, "lower_mark_eV": -4.8, "upper_mark_eV": -0.7}}, "states_at_the_fermi_level_per_eV_per_atom": 0.19, "mean_states_per_eV_per_atom_in_ranges_from_the_fermi_level": {"−1.5 to 0 eV": 0.42, "−0.3 to 0 eV": 0.19, "0 to 0.3 eV": 0.18, "0 to 1.5 eV": 0.16}, "shares_at_the_fermi_level_percent": {"Ge 4p": 77, "Sr 4d": 11, "Ge 4s": 6, "Zn 3d": 1, "the rest": 6}, "states_at_the_fermi_level_per_eV_per_atom_of_its_element": {"Sr 4d": 0.11, "Zn 3d": 0.01, "Ge 4s": 0.028, "Ge 4p": 0.37}}, "ground_state": {"method": "r²SCAN", "program": "our DFT code", "energy_above_hull_meV_per_atom": 73, "magnetic_order": "none"}, "notes_on_the_results": {"notes": ["Within 1.5 eV of the Fermi level the density of states, per eV and atom and averaged over about 0.1 eV, is highest (0.64) at −1.30 eV. Within 1.5 eV of the Fermi level it is lowest (0.085) at +0.50 eV."]}, "run_times": {"this_property": ["Our DFT code, r²SCAN single point with density of states, 2 runs (10 atoms, 256 k-points, 1,350-point k-mesh for the density of states): 26 to 31 s each on 16 vCPUs (AMD EPYC).", "Of these, the runs added for the analysis of the shells (methods run: r²SCAN) used 6.9 vCPU-minutes.", "Of these, the runs added for the analysis of the Fermi level (methods run: r²SCAN) used 8.3 vCPU-minutes.", "A calculation may also rest on runs that weren't added for it."]}}